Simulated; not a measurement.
{"formula": "TiTa2C2", "space_group": "C2/c", "property": "Bader charges", "method": {"name": "r²SCAN, with Bader's analysis of the density", "program": "our DFT code", "known_error": "In our tests on over 100 crystals, our DFT code's and VASP's mean charges of an element differed by 0.01 e in the median, and by about 0.3 e at most, in perchlorates, where our DFT code's match a calculation with all the electrons."}, "notes": ["Sites are numbered by element in the order of the structure's list, and are given only where an element's atoms differ by 0.05 e or more.", "A Bader charge is not an oxidation state: in a salt it's usually smaller, and in an alloy it also counts how the atoms share the space.", "Our own script averages the atoms' charges, and gives any maximum of the density on a bond between two like atoms of a non-metal or metalloid to those atoms.", "Electrons between the atoms, as in an electride, count as an atom's unless the density has a maximum there.", "The values leave out spin–orbit coupling."], "caution": "The crystal's structure or ground state is in some doubt; see the notes after the results.", "values": {"mean_charges_e": {"Ti": 1.53, "Ta": 1.3, "C": -2.07}, "charges_of_unlike_sites_e": {"Ta1": 1.39, "Ta2": 1.22}, "mean_basin_volumes_Å3": {"Ti": 9.5, "Ta": 15.0, "C": 11.9}}, "structure": {"cell": {"a": 5.364, "b": 9.334, "c": 5.376, "beta": 109.68}, "sites": [["Ti", "4e", 0, 0.0713, 0.25], ["Ta", "4e", 0, 0.4284, 0.25], ["Ta", "4e", 0, 0.7524, 0.25], ["C", "8f", 0.2478, 0.0827, 0.0014]], "relaxed_in": "r²SCAN", "starting_structure": "a calculated one from the Alexandria database"}, "ground_state": {"method": "r²SCAN", "program": "our DFT code", "energy_above_hull_meV_per_atom": 121, "magnetic_order": "none"}, "notes_on_the_results": {"notes": ["The remaining notes are on the crystal's structure and ground state.", "The crystal lies 121 meV per atom above another structure of this formula, one from our own calculations in space group R-3m."]}, "run_times": {"this_property": ["Our DFT code, r²SCAN single point with Bader charges (10 atoms, 9×9×9 k-mesh): 15 s on 16 vCPUs (AMD EPYC)."]}}